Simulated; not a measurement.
{"formula": "Ba6As2PN", "space_group": "P2_1/c", "property": "band gap", "method": {"name": "HSE06, without phonons or spin–orbit coupling, but for the values that name the coupling", "program": "dft", "known_error": "In our tests on 150 semiconductors to which it gave 1 to 4 eV, HSE06 missed the measured gap by 0.3 eV on average, and was up to about 1 eV too narrow in ionic ones."}, "structure": {"cell": {"a": 7.675, "b": 8.227, "c": 13.433, "beta": 124.48}, "sites": [["Ba", "4e", 0.1498, 0.0526, 0.2667], ["Ba", "4e", 0.2643, 0.6768, 0.0571], ["Ba", "4e", 0.3901, 0.205, 0.0634], ["As", "4e", 0.2749, 0.0733, 0.75], ["P", "2a", 0, 0, 0], ["N", "2d", 0.5, 0, 0.5]], "relaxed_in": "r²SCAN+rVV10", "starting_structure": "a calculated one from the Alexandria database"}, "values": {"band_gap_eV": 1.24, "gap_type": "direct", "valence_top_at": "Γ", "conduction_bottom_at": "Γ", "least_direct_gap_eV": 1.24, "band_gap_with_spin_orbit_eV": 1.23}, "ground_state": {"method": "r²SCAN+rVV10", "program": "dft", "energy_above_hull_meV_per_atom": 54, "band_gap_eV": 0.82, "magnetic_order": "none"}, "notes_on_the_results": {"notes": ["The gap with spin–orbit coupling is HSE06's, less the 0.01 eV that the coupling takes from the gap in r²SCAN on this structure."]}, "run_times": {"this_property": ["HSE06 single point with band energies (20 atoms, 18 k-points, bands at 5 k-points): 35 s on 32 vCPUs (AMD EPYC).", "r²SCAN single point (20 atoms, 18 k-points): 18 s on 4 vCPUs (AMD EPYC).", "r²SCAN single point (20 atoms, 60 k-points): 20 s on 16 vCPUs (AMD EPYC).", "r²SCAN single point with band energies, 2 runs (20 atoms, 36 k-points): 9 s (bands at 5 k-points) and 27 s (bands at 91 k-points) on 16 vCPUs (AMD EPYC).", "r²SCAN+SOC single point with band energies (20 atoms, 24 k-points, with a search for the band edges over many further k-points): 43 s on 16 vCPUs (AMD EPYC).", "Together these used 46 vCPU-minutes.", "Of these, the runs added for a study of the band edges with spin–orbit coupling (methods run: r²SCAN, r²SCAN+SOC) used 28 vCPU-minutes.", "A calculation may also rest on runs that weren't added for it."]}}